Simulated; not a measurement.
{"formula": "U3Sb4", "space_group": "I-43d", "property": "Bader charges", "method": {"name": "r²SCAN+rVV10, with Bader's analysis of the density", "program": "our DFT code", "known_error": "In our tests on over 100 crystals, our DFT code's and VASP's mean charges of an element differed by 0.01 e in the median, and by about 0.3 e at most, in perchlorates, where our DFT code's match a calculation with all the electrons."}, "notes": ["A Bader charge is not an oxidation state: in a salt it's usually smaller, and in an alloy it also counts how the atoms share the space.", "Our own script averages the atoms' charges, and gives any maximum of the density on a bond between two like atoms of a non-metal or metalloid to those atoms.", "Electrons between the atoms, as in an electride, count as an atom's unless the density has a maximum there.", "The values leave out spin–orbit coupling.", "The remaining notes are on the crystal's structure and ground state.", "A partly filled 5f shell has several states in r²SCAN, and a calculation can end in one that is up to 0.1 eV per atom above the lowest, with another gap and another ranking of the magnetic orders. In our tests, r²SCAN's volumes for metals with moments on uranium ran from 4% too small to 7% too large.", "DFT can miss strong correlation in the 5f bands of uranium, so the real states at the Fermi level may be quite different.", "r²SCAN+rVV10 can give a metal moments that are too large, or that the real one lacks, and can choose the wrong order."], "caution": "The crystal's structure or ground state is in some doubt; see the notes after the results.", "structure": {"cell": {"a": 9.207}, "sites": [["U", "12a", 0.375, 0, 0.25], ["Sb", "16c", 0.079, 0.079, 0.079]], "relaxed_in": "r²SCAN+rVV10", "starting_structure": "a measured one from the Crystallography Open Database"}, "values": {"mean_charges_e": {"U": 1.45, "Sb": -1.08}, "mean_basin_volumes_Å3": {"U": 23.1, "Sb": 31.5}}, "ground_state": {"method": "r²SCAN+rVV10", "program": "our DFT code", "energy_above_hull_meV_per_atom": 29, "magnetic_order": "ferrimagnetic"}, "notes_on_the_results": {"notes": ["The remaining notes are on the crystal's structure and ground state.", "The ground state's moments on uranium are the spins alone, without the orbital moments that spin–orbit coupling brings. The real moments on uranium, and their order, may be quite different, and in many such metals they vanish.", "In its magnetic order, a distortion strains the crystal by up to 0.3% and shifts atoms by up to 0.03 Å, which is averaged out in the structure that is given."]}, "run_times": {"this_property": ["Our DFT code, r²SCAN+rVV10 single point with Bader charges (14 atoms, 256 k-points, spin-polarised): 4.9 min on 16 vCPUs (AMD EPYC)."]}}